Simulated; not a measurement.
{"formula": "K3CoRh2Se6", "space_group": "C2/m", "property": "spin–orbit splittings at the band edges", "method": {"name": "r²SCAN with spin–orbit coupling", "program": "dft", "known_error": "In our tests on 11 semiconductors with no atom heavier than tellurium, r²SCAN's split-off energies were typically 5% under the measured ones (in Carrier and Wei, arXiv:cond-mat/0403409), while its gaps are usually too narrow, and its spin splittings have had only one test against measurement (Sakano et al., arXiv:1205.3005)."}, "notes": ["The bands, and so the gap, were made self-consistent with spin–orbit coupling, with no atom moved.", "The crystal has an inversion, which with time reversal keeps every level twofold, so no band's spins are split.", "Coordinates of k are in the reciprocal axes of the conventional cell."], "values": {"r²SCAN_gap_without_the_coupling_eV": 1.05, "r²SCAN_gap_with_the_coupling_eV": 1.01, "valence_top_at": "near k = (0.13, 0.4, 0.35)", "conduction_bottom_at": "near k = (0.25, 0.76, 0.2)", "valence_spin_splitting_meV": 0, "valence_spin_splitting_coefficient_α_eV_Å": 0, "conduction_spin_splitting_meV": 0, "conduction_spin_splitting_coefficient_α_eV_Å": 0}, "structure": {"cell": {"a": 6.573, "b": 11.385, "c": 7.488, "beta": 107.01}, "sites": [["K", "2a", 0, 0, 0], ["K", "4g", 0, 0.3299, 0], ["Co", "2d", 0, 0.5, 0.5], ["Rh", "4h", 0, 0.1666, 0.5], ["Se", "4i", 0.2317, 0, 0.6698], ["Se", "8j", 0.2186, 0.3376, 0.6686]], "relaxed_in": "r²SCAN", "starting_structure": "a calculated one from the Alexandria database"}, "ground_state": {"method": "r²SCAN", "program": "dft", "energy_above_hull_meV_per_atom": 37, "magnetic_order": "none"}, "notes_on_the_results": {"notes": ["Without the coupling, neither edge is a threefold level that lies clear of the other bands, so no split-off energy is given.", "The remaining notes are on the crystal's structure and ground state.", "At its size, the gap in r²SCAN is typically 20 to 40% too narrow, by our tests, and can be under half the real one."]}, "run_times": {"this_property": ["r²SCAN+SOC single point with band energies (12 atoms, 32 k-points, with a search for the band edges over many further k-points): 23 s on 16 vCPUs (Intel Xeon)."]}}